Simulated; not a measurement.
{"step": "CH2CN* → CHCN* + H*", "face": "W(110)", "about": "Part of a network of reactions for the thermal atomic layer deposition of W on itself. The slab was cut from the crystal at rev-vdW-DF2's lattice (a = 3.172 Å), and is 6.7 Å thick, with its lowest 50% of atoms held. In rev-vdW-DF2's tests of this slab with Cl, CO and an adatom, a finer k-mesh than the energies' moved an energy of adsorption by up to 0.04 eV (2.1%), a wider cell (where the site was the same) by 0.010 eV (0.5%), and more held layers by 0.02 eV (0.8%), where the percentages are of those energies' mean size.", "method": "Plane-wave PAW DFT in our DFT code. rev-vdW-DF2 made the structures and vibrations, from starts that learned potentials proposed, and r²SCAN+rVV10, optB88-vdW and RPBE are single points on those structures. optB88-vdW is close kin to rev-vdW-DF2, so their agreement shows little, and RPBE has no dispersion, so it binds large fragments too weakly. A star marks what is adsorbed. Each fragment is alone in its cell on a clean face, where a film that grows is crowded and rough. Energies are electronic, with no zero-point energy unless they say so. The slab is W64, with its lowest 32 atoms held, in a cell of 1.14 nm² by 22.5 Å, with a dipole correction. Its k-mesh is 3×3 for structures and 3×3 for energies, which are extrapolated from a Gaussian smearing of 0.2 eV. Each energy had a search for lower electronic states. rev-vdW-DF2's also tested for a magnet, and the other methods have spin only where it found one. Wavenumbers are with the slab held still, so by the reduced mass the stretch of a bond to one of its atoms is too low, by up to about half where that atom is much the lighter. Reactants and products are each at their lowest found, and apart, from runs that aren't among those timed here. Atoms count as bonded within 1.22 times the sum of their covalent radii plus 0.1 Å, and hollows of different stacking aren't told apart.", "search": "The learned potential PET-MAD began 18 scans and 40 guesses with the bonds half made, and refined the lowest, which it also tried at 24 other places. Another learned potential climbed from 32 copies of the lowest tops. DFT tried 2 of the lowest paths, and a lower one may exist. Moves between sites and conformers are taken to be faster than the step. One calculator jumped between all these structures, which is the likely cause of any warning on its trajectory's energy.", "known_errors": ["Against 15 barriers of small molecules on Ru, Rh, Ir and NiAl, derived from measurements (three are those of functionals that match molecular beams, one of them RPBE), the mean absolute error was 0.41 eV (46% of the mean size) in rev-vdW-DF2, 0.50 (55%) in r²SCAN+rVV10, 0.35 (39%) in optB88-vdW and 0.16 (18%) in RPBE. On average rev-vdW-DF2 put the 7 from the gas 0.56 eV (77%) too low, the 5 splittings on the surface 0.29 eV (31%) too low and the 3 recombinations 0.28 eV (22%) too high. In rev-vdW-DF2, 29 differences between them of over 0.2 eV (0.87 on average) were 58% off, and 86% had the right sign. So rev-vdW-DF2 missed our pass mark (0.2 eV and 25%, with differences under 50% off and 85% right in sign). RPBE met it. Trends between faces are barely tested. No measured case had a halogen, a precursor or a large ligand, or was on Mo or a silicide.", "A random 162 steps were searched again on PET-MAD alone, about three times as hard and from another seed. In rev-vdW-DF2 its top was over 0.1 eV lower (about 14% of a typical barrier) in 24, and that much higher in 11. Only 10 of the lower ones were converged saddles that lead to the products, and those were at most 0.5 eV lower.", "As a test of the program alone, VASP made r²SCAN+rVV10 single points on the same structures for 1099 steps of smaller fragments without spin. Its barriers differed from our DFT code's by a mean 0.004 eV (0.6% of their mean size), and by at most 0.03."], "outcome": "The top is a saddle that was converged on DFT's forces, with a negative curvature along its mode. DFT relaxations from its two sides gave the structures before and after it. Those could stop at 0.05 eV/Å, so either may be a shelf and no true minimum.", "top_above_the_reactants_eV": {"rev-vdW-DF2": 0.78, "r²SCAN+rVV10": 0.71, "optB88-vdW": 0.89, "RPBE": 0.92, "range": "0.21 eV, 25% of their mean size (0.18 eV without RPBE)"}, "reaction_energy_eV": {"rev-vdW-DF2": -0.27, "r²SCAN+rVV10": -0.45, "optB88-vdW": -0.16, "RPBE": -0.13, "range": "0.32 eV, 127% of their mean size (0.29 eV without RPBE)", "signs": "agree"}, "rates": {"about": "By transition-state theory, at kT/h over the highest in free energy of the top and the two sides, with no tunnelling, diffusion or count of equivalent paths. Where two fragments meet, a constant is per site, and is to be multiplied by both coverages. The adsorbate's atoms vibrate harmonically on a rigid slab, with imaginary modes and those under 50 cm⁻¹ raised to that, which understates the entropy of what is loosely bound.", "°C": [200, 300, 400], "forward": {"rev-vdW-DF2_zero_point_change_to_the_top_eV": -0.16, "rev-vdW-DF2_prefactor_over_the_top_at_300_°C_per_s": "4.6e+12", "log10_rate_constant_per_s": {"rev-vdW-DF2": [6.1, 7.2, 8.1], "r²SCAN+rVV10": [6.8, 7.9, 8.6], "optB88-vdW": [4.8, 6.2, 7.2], "RPBE": [4.5, 6.0, 7.0], "range": [2.3, 1.9, 1.6], "range_without_RPBE": [2.0, 1.7, 1.4]}}, "backward": {"rev-vdW-DF2_zero_point_change_to_the_top_eV": -0.02, "rev-vdW-DF2_prefactor_over_the_top_at_300_°C_per_s": "1.2e+13", "log10_rate_constant_per_s": {"rev-vdW-DF2": [2.1, 4.1, 5.5], "r²SCAN+rVV10": [1.0, 3.2, 4.7], "optB88-vdW": [2.0, 4.0, 5.4], "RPBE": [2.1, 4.0, 5.4], "range": [1.1, 0.9, 0.8], "range_without_RPBE": [1.1, 0.9, 0.8]}}}, "in_rev-vdW-DF2": {"apart": {"CH2CN*": "C to 1 W; C to 3 W; N to 3 W", "CHCN*": "C to 3 W (×2); N to 3 W", "H*": "H to 3 W"}, "along_the_path": {"before": {"eV_against_the_top_on_the_structures_mesh": -0.79, "parting_C1–H2_Å": 1.09, "bonded": "C to 1 W; C to 3 W; N to 3 W"}, "top": {"eV_against_the_top_on_the_structures_mesh": 0.0, "parting_C1–H2_Å": 1.43, "bonded": "C to 2 W; H to 1 W; C to 3 W; N to 3 W"}, "after": {"eV_against_the_top_on_the_structures_mesh": -0.96, "parting_C1–H2_Å": 2.93, "bonded": "C to 3 W (×2); H to 3 W; N to 3 W"}}, "at_the_top": {"bonds_to_the_slab_Å": {"C1–W(s)": [2.23, 2.34], "H2–W(s)": [1.9], "C4–W(s)": [2.21, 2.21, 2.3], "N5–W(s)": [2.04, 2.19, 2.25]}, "own_bonds_Å": {"C1–H3": 1.09, "C1–C4": 1.45, "C4–N5": 1.36}, "bader_charge_e": -1.83, "bader_charges_e": {"C1": -0.48, "H2": -0.13, "H3": 0.1, "C4": -0.08, "N5": -1.24}, "work_function_eV": {"clean": 5.02, "with_it": 4.76}, "d_band_centre_of_the_bonded_atoms_when_clean_eV": 0.0, "largest_move_of_a_slab_atom_Å": 0.14, "wavenumbers_cm-1": "1012i 188 293 343 396 423 481 521 672 746 946 961 1238 1503 3049", "structure_Å": "C1 0.00 0.00 1.75; H2 1.13 -0.80 1.38; H3 -0.10 -0.42 2.76; C4 0.08 1.42 1.46; N5 -0.96 2.30 1.35; W(s) -1.38 0.49 0.07; W(s) 1.54 0.52 0.08; W(s) 0.57 3.15 0.04; W(s) -2.25 3.19 0.05"}}, "run_times": ["a search for a fragment's poses with the learned potential PET-MAD (69 atoms): 329 s on 16 vCPUs (Intel Xeon).", "a search for a step's saddles with the learned potential PET-MAD (69 atoms): 576 s on 16 vCPUs (AMD EPYC).", "rev-vdW-DF2 search for a saddle and its ends in our DFT code, with the learned potential PET-MAD choosing the steps (69 atoms): 1,082 s on 16 vCPUs (AMD EPYC).", "rev-vdW-DF2 relaxation of a slab in our DFT code (64 atoms): 78 s on 16 vCPUs (Intel Xeon).", "rev-vdW-DF2 single point on a slab in our DFT code, with a search for lower electronic states, 3 runs (64 to 69 atoms): 35 to 337 s each on 16 vCPUs (AMD EPYC).", "r²SCAN+rVV10 single point on a slab in our DFT code, with a search for lower electronic states, 2 runs (64 to 69 atoms): 166 to 196 s each on 16 vCPUs (AMD EPYC, Intel Xeon).", "optB88-vdW single point on a slab in our DFT code, with a search for lower electronic states, 2 runs (64 to 69 atoms): 45 to 75 s each on 16 vCPUs (AMD EPYC).", "RPBE single point on a slab in our DFT code, with a search for lower electronic states, 2 runs (64 to 69 atoms): 36 to 55 s each on 16 vCPUs (AMD EPYC).", "searches for saddles and their ends with a learned potential, and not DFT (69 atoms): 24 s on one shared H100.", "rev-vdW-DF2 force constants of an adsorbate by finite differences in our DFT code (69 atoms): 719 s on 16 vCPUs (AMD EPYC)."]}